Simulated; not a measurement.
{"series": "Permittivity and gap: perovskite ATiO₃ with 3 La for A and 3 Al for Ti in 8 formula units, with its cations in a quasi-random order, stress-free", "what_changes": "A", "about": "These values are gathered from the members' own records, and the series may have further members that aren't given here. A pair of members is compared in the methods that have both. The methods disagree on it if two put it in opposite orders, each by more than any stated margin, and it's otherwise too close to tell if one is within that margin. Signs are counted likewise. A percentage is null where the mean size is within the margin. Agreement between methods doesn't show that they're right.", "quantities": [{"quantity": "1000 over the mean static permittivity", "methods_and_checks": [{"for": ["Ba"], "about": "DFT in VASP at 0 K, in small ordered cells, from structures that the learned potential PET-MAD proposed. Each functional has its own relaxations. A ferroelectric cell's permittivity is that of one frozen domain. So a dopant or strain that makes it more polar can lower it here, and yet raise it at room temperature, by bringing the Curie point nearer. No such permittivity has a check against measurements. Of the checks against measurements that bear on such cells, r²SCAN+rVV10 passed 2 and missed 3, as the members' records say. It missed the check of changes with doping and alloying. A doped cell is one arrangement in one shape of cell, either of which can decide the sign of a change."}, {"for": ["Ca"], "about": "DFT in VASP at 0 K, in small ordered cells, from structures that the learned potential PET-MAD proposed. Each functional has its own relaxations. A ferroelectric cell's permittivity is that of one frozen domain. So a dopant or strain that makes it more polar can lower it here, and yet raise it at room temperature, by bringing the Curie point nearer. No such permittivity has a check against measurements. Of the checks against measurements that bear on such cells, r²SCAN+rVV10 passed 2 and missed 3, as the members' records say. It missed the check of changes with doping and alloying. A doped cell is one arrangement in one shape of cell, either of which can decide the sign of a change. Undoped CaTiO₃'s permittivity in r²SCAN+rVV10 is about 290 to 590 along its axes, against a measured 170 at room temperature (quoted by Železný and others)."}, {"for": ["Sr"], "about": "DFT in VASP at 0 K, in small ordered cells, from structures that the learned potential PET-MAD proposed. Each functional has its own relaxations. A ferroelectric cell's permittivity is that of one frozen domain. So a dopant or strain that makes it more polar can lower it here, and yet raise it at room temperature, by bringing the Curie point nearer. No such permittivity has a check against measurements. Of the checks against measurements that bear on such cells, r²SCAN+rVV10 passed 2 and missed 3, as the members' records say. It missed the check of changes with doping and alloying. A doped cell is one arrangement in one shape of cell, either of which can decide the sign of a change. Undoped SrTiO₃ is slightly ferroelectric here in r²SCAN+rVV10 and PBEsol, but not in the LDA, so a change that undoes this can raise its permittivity. The real crystal isn't polar even when cold, because of its ions' quantum motion, which is left out here."}], "members": [{"member": "Ba", "note": "As the cell repeats, its added La and Al atoms form endless sheets of sites under 4 Å apart. By formal charges, its ions' shifts give a polarisation in µC/cm² of 2.8 in r²SCAN+rVV10, 3.2 in PBEsol and 2.2 in the LDA. Its own record lists a doubt.", "r²SCAN+rVV10": 5.1, "PBEsol": 3.7, "LDA": 9.1}, {"member": "Ca", "note": "As the cell repeats, its added La and Al atoms form endless sheets of sites under 4 Å apart. By formal charges, its ions' shifts give a polarisation in µC/cm² of 4.9 in r²SCAN+rVV10, 5.5 in PBEsol and 4 in the LDA. Its own record lists a doubt.", "r²SCAN+rVV10": 15.7, "PBEsol": 14.9, "LDA": 17.3}, {"member": "Sr", "note": "As the cell repeats, its added La and Al atoms form endless sheets of sites under 4 Å apart. Its own record lists a doubt.", "r²SCAN+rVV10": 12.6, "PBEsol": 9.4, "LDA": 14.4}], "agreement": {"margin": 0.4, "all methods": {"on_each_member's_sign": {"agree": 3, "disagree": 0}, "on_each_pair's_order": {"agree": 3, "disagree": 0}}, "PBEsol against r²SCAN+rVV10": {"on_each_member's_sign": {"agree": 3, "disagree": 0}, "on_each_pair's_order": {"agree": 3, "disagree": 0}, "mean_difference": -1.8, "mean_absolute_difference_as_percent_of_the_mean_size": 16.2, "mean_absolute_difference_in_changes_between_members_as_percent_of_their_mean_size": 22.6}, "LDA against r²SCAN+rVV10": {"on_each_member's_sign": {"agree": 3, "disagree": 0}, "on_each_pair's_order": {"agree": 3, "disagree": 0}, "mean_difference": 2.47, "mean_absolute_difference_as_percent_of_the_mean_size": 22.2, "mean_absolute_difference_in_changes_between_members_as_percent_of_their_mean_size": 22.6}}}, {"quantity": "the permittivity between fields of ±1 MV/cm along the most polarisable axis", "methods_and_checks": ["DFT in VASP at 0 K, in small ordered cells, from structures that the learned potential PET-MAD proposed. Each functional has its own relaxations. Of the checks against measurements that bear on such cells, r²SCAN+rVV10 passed none and missed 1, as the members' records say. A doped cell is one arrangement in one shape of cell, either of which can decide the sign of a change."], "members": [{"member": "Ba", "note": "As the cell repeats, its added La and Al atoms form endless sheets of sites under 4 Å apart. Its own record lists a doubt.", "r²SCAN+rVV10": 122.0, "PBEsol": 139.0, "LDA": 105.0}, {"member": "Ca", "note": "As the cell repeats, its added La and Al atoms form endless sheets of sites under 4 Å apart. Its own record lists a doubt.", "r²SCAN+rVV10": 66.4, "PBEsol": 71.7, "LDA": 58.3}, {"member": "Sr", "note": "As the cell repeats, its added La and Al atoms form endless sheets of sites under 4 Å apart. Its own record lists a doubt.", "r²SCAN+rVV10": 91.8, "PBEsol": 112.0, "LDA": 84.4}], "agreement": {"margin": 3.1, "all methods": {"on_each_member's_sign": {"agree": 3, "disagree": 0}, "on_each_pair's_order": {"agree": 3, "disagree": 0}}, "PBEsol against r²SCAN+rVV10": {"on_each_member's_sign": {"agree": 3, "disagree": 0}, "on_each_pair's_order": {"agree": 3, "disagree": 0}, "mean_difference": 14.2, "mean_absolute_difference_as_percent_of_the_mean_size": 15.2, "mean_absolute_difference_in_changes_between_members_as_percent_of_their_mean_size": 26.8}, "LDA against r²SCAN+rVV10": {"on_each_member's_sign": {"agree": 3, "disagree": 0}, "on_each_pair's_order": {"agree": 3, "disagree": 0}, "mean_difference": -10.8, "mean_absolute_difference_as_percent_of_the_mean_size": 11.6, "mean_absolute_difference_in_changes_between_members_as_percent_of_their_mean_size": 17.3}}}, {"quantity": "the gap, in eV", "methods_and_checks": ["DFT in VASP at 0 K, in small ordered cells, from structures that the learned potential PET-MAD proposed. Each functional has its own relaxations, but for the hybrids and any G₀W₀, which are on the r²SCAN+rVV10 structures. Of the checks against measurements that bear on such cells, HSE06 passed 1 and missed none, as the members' records say. A doped cell is one arrangement in one shape of cell, either of which can decide the sign of a change."], "members": [{"member": "Ba", "note": "As the cell repeats, its added La and Al atoms form endless sheets of sites under 4 Å apart. Its own record lists a doubt.", "r²SCAN+rVV10": 2.1, "PBEsol": 1.76, "LDA": 1.73, "HSE06": 3.21, "dielectric-dependent hybrid": 3.26}, {"member": "Ca", "note": "As the cell repeats, its added La and Al atoms form endless sheets of sites under 4 Å apart. Its own record lists a doubt.", "r²SCAN+rVV10": 2.52, "PBEsol": 2.2, "LDA": 2.17, "HSE06": 3.68, "dielectric-dependent hybrid": 3.82}, {"member": "Sr", "note": "As the cell repeats, its added La and Al atoms form endless sheets of sites under 4 Å apart. Its own record lists a doubt.", "r²SCAN+rVV10": 2.3, "PBEsol": 1.98, "LDA": 1.97, "HSE06": 3.45, "dielectric-dependent hybrid": 3.55}], "agreement": {"margin": 0.02, "all methods": {"on_each_member's_sign": {"agree": 3, "disagree": 0}, "on_each_pair's_order": {"agree": 3, "disagree": 0}}, "PBEsol against r²SCAN+rVV10": {"on_each_member's_sign": {"agree": 3, "disagree": 0}, "on_each_pair's_order": {"agree": 3, "disagree": 0}, "mean_difference": -0.327, "mean_absolute_difference_as_percent_of_the_mean_size": 14.2, "mean_absolute_difference_in_changes_between_members_as_percent_of_their_mean_size": 4.8}, "LDA against r²SCAN+rVV10": {"on_each_member's_sign": {"agree": 3, "disagree": 0}, "on_each_pair's_order": {"agree": 3, "disagree": 0}, "mean_difference": -0.35, "mean_absolute_difference_as_percent_of_the_mean_size": 15.2, "mean_absolute_difference_in_changes_between_members_as_percent_of_their_mean_size": 9.5}, "HSE06 against r²SCAN+rVV10": {"on_each_member's_sign": {"agree": 3, "disagree": 0}, "on_each_pair's_order": {"agree": 3, "disagree": 0}, "mean_difference": 1.14, "mean_absolute_difference_as_percent_of_the_mean_size": 49.4, "mean_absolute_difference_in_changes_between_members_as_percent_of_their_mean_size": 11.9}, "dielectric-dependent hybrid against r²SCAN+rVV10": {"on_each_member's_sign": {"agree": 3, "disagree": 0}, "on_each_pair's_order": {"agree": 3, "disagree": 0}, "mean_difference": 1.24, "mean_absolute_difference_as_percent_of_the_mean_size": 53.6, "mean_absolute_difference_in_changes_between_members_as_percent_of_their_mean_size": 33.3}}}]}